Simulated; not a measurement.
{"formula": "Mg5Zn4", "space_group": "C2/m", "property": "Bader charges", "method": {"name": "r²SCAN, with Bader's analysis of the density", "program": "our DFT code", "known_error": "In our tests on over 100 crystals, our DFT code's and VASP's mean charges of an element differed by 0.01 e in the median, and by about 0.3 e at most, in perchlorates, where our DFT code's match a calculation with all the electrons."}, "notes": ["Sites are numbered by element in the order of the structure's list, and are given only where an element's atoms differ by 0.05 e or more.", "A Bader charge is not an oxidation state: in a salt it's usually smaller, and in an alloy it also counts how the atoms share the space.", "Our own script averages the atoms' charges, and gives any maximum of the density on a bond between two like atoms of a non-metal or metalloid to those atoms.", "Electrons between the atoms, as in an electride, count as an atom's unless the density has a maximum there."], "values": {"mean_charges_e": {"Mg": 1.45, "Zn": -1.81}, "charges_of_unlike_sites_e": {"Mg1": 1.42, "Mg2": 1.47, "Mg3": 1.44, "Zn1": -1.62, "Zn2": -2.01}, "mean_basin_volumes_Å3": {"Mg": 7.9, "Zn": 33.1}}, "structure": {"cell": {"a": 9.726, "b": 4.378, "c": 8.739, "beta": 112.47}, "sites": [["Mg", "2a", 0, 0, 0], ["Mg", "4i", 0.1052, 0, 0.3968], ["Mg", "4i", 0.2368, 0, 0.8259], ["Zn", "4i", 0.3806, 0, 0.3815], ["Zn", "4i", 0.4611, 0, 0.1486]], "relaxed_in": "r²SCAN", "starting_structure": "a calculated one from the Alexandria database"}, "ground_state": {"method": "r²SCAN", "program": "our DFT code", "energy_above_hull_meV_per_atom": 76, "magnetic_order": "none"}, "run_times": {"this_property": ["Our DFT code, r²SCAN single point with Bader charges (9 atoms, 576 k-points): 13 s on 16 vCPUs (AMD EPYC)."]}}